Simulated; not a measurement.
{"formula": "TlInTe2", "space_group": "I4/mcm", "property": "relaxed structure and ground state", "method": {"name": "rev-vdW-DF2", "program": "VASP 6.6.1", "in_general": "The crystal is relaxed with density functional theory in VASP, a plane-wave PAW code, using rev-vdW-DF2, a nonlocal van der Waals functional, with spin. DFT starts from a learned potential's guess (PET-MAD or PET-OMat) where that lies near the starting structure, and from the starting structure too where the guess goes far. A few collinear magnetic orders are tried wherever a moment survives, and the relaxation keeps the starting symmetry unless such an order lowers it. All this is at 0 K, for perfectly ordered crystals, without zero-point energy, spin–orbit coupling or a Hubbard U. VASP gives the energies, forces and stresses, and our own optimiser moves the atoms and the cell, with the stress corrected for the finite cutoff.", "as_run": ["These runs have the PAW file Te_sv_GW, which has Te's 4s, 4p and 4d shells in the valence, though most of our runs in VASP freeze those."], "caveats": ["Spin–orbit coupling, which is left out, may narrow or close this gap. In our tests on 202 insulators with thallium, pooled over methods from PBE and r²SCAN to hybrids and G₀W₀, it took 0.15 eV off the gap in the median, and up to 1.0."]}, "structure": {"cell": {"a": 8.559, "c": 7.255}, "sites": [["Tl", "4a", 0, 0, 0.25], ["In", "4b", 0, 0.5, 0.25], ["Te", "8h", 0.182, 0.682, 0]], "relaxed_in": "rev-vdW-DF2", "starting_structure": "a measured one from the Crystallography Open Database", "before_relaxation": {"space_group": "I4/mcm", "cell": {"a": 8.478, "c": 7.185}, "sites": [["Tl", "4a", 0, 0, 0.25], ["In", "4b", 0, 0.5, 0.25], ["Te", "8h", 0.18, 0.68, 0]]}}, "values": {"volume_Å3_per_atom": 33.21, "density_g_per_cm3": 7.18, "formation_energy_eV_per_atom": -0.358, "band_gap_eV": 0.36, "least_direct_gap_eV": 0.63, "magnetic_order": "none"}, "measured": ["Measured at an unlisted temperature: a = 8.478 Å and c = 7.185 Å (Banys et al., Materials Letters 9, 269, 1990; COD 1537729). The relaxed volume is 2.9% larger. In the measured cell, the relaxed fractional coordinates put every atom within 0.03 Å of its measured place."], "notes_on_the_results": {"notes": ["Relaxed TlInTe₂: space group I4/mcm, 8 atoms in the primitive cell, 33.21 Å³ per atom, 7.18 g/cm³", "Neighbours: Tl has 8 Te at 3.62 Å and 2 Tl at 3.63 Å. In has 4 Te at 2.85 Å [InTe₄ tetrahedron, angles 101 to 114°]. Te has 2 In at 2.85 Å (79° apart) and 4 Tl at 3.62 Å. The shortest In–In distance is 3.63 Å.", "Formation energy: −0.358 eV per atom, from hcp Tl (space group P6_3/mmc), tetragonal In (space group I4/mmm) and trigonal Te (space group P3_121).", "Magnetism: no moments survive from a start with parallel spins.", "Band gap (rev-vdW-DF2): 0.36 eV, indirect, from the zone-boundary point k = (1, 0, 0) to a point near k = (0.5, 0.5, 0.26). The least direct gap is 0.63 eV, at a point near k = (0, 0, 0.86). Spin–orbit coupling, which is left out, may narrow or close this gap. In our tests on 202 insulators with thallium, pooled over methods from PBE and r²SCAN to hybrids and G₀W₀, it took 0.15 eV off the gap in the median, and up to 1.0. Here k is in the reciprocal axes of the conventional cell.", "These runs have the PAW file Te_sv_GW, which has Te's 4s, 4p and 4d shells in the valence, though most of our runs in VASP freeze those."]}, "run_times": {"this_calculation": ["VASP, rev-vdW-DF2 single point (8 atoms, 3×3×3 k-mesh, spin-polarised, light settings): 63 s on 16 vCPUs (AMD EPYC).", "The learned potential PET-OMat, finite-difference Hessian to precondition DFT's relaxation, 2 runs (8 atoms): 9 to 10 s each on 4 vCPUs (AMD EPYC).", "VASP, rev-vdW-DF2 relaxation, 2 runs (8 atoms): 4.9 min (72 k-points, 3 steps) and 5.2 min (3×3×3 k-mesh, 4 steps) on 16 vCPUs.", "VASP, rev-vdW-DF2 single point with band energies (8 atoms, 72 k-points, bands at 105 k-points): 10 min on 16 vCPUs (AMD EPYC).", "Together these used 5.7 vCPU-hours."]}}